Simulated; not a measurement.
{"formula": "Sr5Ag2Bi5", "space_group": "C2/m", "property": "plasma frequency and Fermi velocity", "method": {"name": "r²SCAN+rVV10", "program": "The DFT code and BoltzTraP2 26.3.1", "known_error": "In our tests on 28 metals, its plasma frequencies missed the measured ones by 13% in the median and were mostly too high, most of all in the magnets Fe and FeSn, at 1.7 and 2.6 times the measured."}, "notes": ["BoltzTraP2 interpolated the bands from 384 irreducible k-points. The sums over the Fermi surface are at 300 K, without spin–orbit coupling. The plasma frequency is Drude's, unscreened. All electrons are taken to have one mean free path λ, which isn't calculated. Correlations that make electrons heavier are left out."], "values": {"plasma_frequency_eV": 2.08, "rms_fermi_velocity_1e5_m_per_s": 3.94, "resistivity_times_mean_free_path_1e-16_ohm_m2": 49.0, "lowest_plasma_frequency_eV": 1.06, "highest_plasma_frequency_eV": 3.16, "resistivity_times_mean_free_path_along_best_axis_1e-16_ohm_m2": 21.8, "resistivity_times_mean_free_path_along_worst_axis_1e-16_ohm_m2": 142}, "structure": {"cell": {"a": 17.216, "b": 4.771, "c": 12.673, "beta": 130.86}, "sites": [["Sr", "2a", 0, 0, 0], ["Sr", "4i", 0.1048, 0, 0.411], ["Sr", "4i", 0.191, 0, 0.8166], ["Ag", "4i", 0.361, 0, 0.7539], ["Bi", "2d", 0, 0.5, 0.5], ["Bi", "4i", 0.2549, 0, 0.3237], ["Bi", "4i", 0.4333, 0, 0.1378]], "relaxed_in": "r²SCAN+rVV10", "starting_structure": "a calculated one from the Alexandria database"}, "ground_state": {"method": "r²SCAN+rVV10", "program": "dft", "energy_above_hull_meV_per_atom": 34, "magnetic_order": "none"}, "notes_on_the_results": {"notes": ["The plasma frequency is 3.16 eV at 5° from c, 1.38 along b and 1.06 at 5° from the normal to the bc plane, with a root mean square of 2.08.", "The resistivity times λ is 21.8 × 10⁻¹⁶ Ω m² at 3° from c, 121 along b and 142 at 3° from the normal to the bc plane, with a harmonic mean of 49.0."]}, "run_times": {"this_property": ["r²SCAN+rVV10 single point with band energies, 5 runs (12 atoms, 120 k-points): from 32 s (bands at 58 k-points) to 97 s (bands at 384 k-points) on 16 vCPUs, summing to 4.2 min.", "BoltzTraP2, band interpolation and Boltzmann transport, 3 runs (12 atoms, 4 bands): from 4 s (58 irreducible k-points) to 4 s (384 irreducible k-points) on 4 vCPUs (AMD EPYC), summing to 12 s.", "Together these used 67 vCPU-minutes."]}}